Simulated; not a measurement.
{"formula": "AlSb", "space_group": "F-43m", "property": "electronic permittivity and Born charges", "method": {"name": "HSE06 perturbation theory, with the ions held, on the structure from r²SCAN+rVV10", "program": "dft", "known_error": "In our tests of HSE06 on 19 crystals without moments, the electronic permittivity was typically 2% from the measured one, and at worst 35% too low."}, "notes": ["The indices and the reflectance, at normal incidence, hold well below the gap and above the vibrations, and the polarisability is by Clausius and Mossotti's relation.", "The structure's stability wasn't tested in HSE06.", "The values leave out spin–orbit coupling.", "The remaining notes are on the crystal's structure and ground state.", "The gap in r²SCAN+rVV10 is typically 20 to 30% too narrow, by our tests.", "With spin–orbit coupling a gap in r²SCAN+rVV10 is usually too narrow, so it needn't be nearer the real one than the gap without."], "caution": "Some of these results are doubtful; see the notes after them.", "structure": {"cell": {"a": 6.159}, "sites": [["Al", "4a", 0, 0, 0], ["Sb", "4c", 0.25, 0.25, 0.25]], "relaxed_in": "r²SCAN+rVV10", "starting_structure": "a measured one from the Crystallography Open Database"}, "values": {"electronic_permittivity": 9.95, "refractive_index": 3.15, "principal_refractive_indices": [3.154, 3.154, 3.154], "birefringence": 0.0, "reflectance_below_the_gap": 0.269, "electronic_polarisability_Å3_per_formula_unit": 10.4, "electronic_permittivity_tensor": [[9.95, 0, 0], [0, 9.95, 0], [0, 0, 9.95]], "born_charges_e": [{"site": "Al", "mean": 1.85}, {"site": "Sb", "mean": -1.85}]}, "measured": ["The measured electronic permittivity is 10.24, at 300 K (quoted by Skelton et al., arXiv:2005.00277, 2020).", "Measured: electronic permittivity 10.2 (cubic).", "Measured: electronic permittivity 10 (300 K).", "Measured: electronic permittivity 9.88 (cubic).", "Measured: refractive index 3.4 (zincblende, at 785 nm).", "Measured: refractive index 3.5 (at the band-gap energy)."], "ground_state": {"method": "r²SCAN+rVV10", "program": "dft", "energy_above_hull_meV_per_atom": 0, "magnetic_order": "none"}, "notes_on_the_results": {"notes": ["Where the gap without exact exchange is narrow or closed, as it is here, HSE06's electronic permittivity can be far off."]}, "run_times": {"this_property": ["HSE06 single point (2 atoms, 4×4×4 k-mesh): 3 s on 16 vCPUs (Intel Xeon).", "HSE06 DFPT permittivity and Born charges with their ground state (2 atoms, 4×4×4 k-mesh, 6×6×6 k-mesh for the field's response in a reduced basis, 3×3×3 k-mesh for the exact exchange in that response): 60 s on 16 vCPUs (Intel Xeon).", "Together these used 17 vCPU-minutes."]}}